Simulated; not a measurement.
{"formula": "Sb3O4F", "space_group": "P2_1/c", "property": "point defect", "of": {"defect": "O vacancy", "site": ["O", "4e", 0.3775, 0.1685, 0.5297]}, "method": {"name": "HSE06 supercell at one k-point, with the atoms held where r²SCAN left them after a search in PBEsol, and corrected for its size", "program": "VASP 6.6.1, with our DFT code for the band gap and the permittivities, and pydefect 0.10.1 for the correction", "known_error": "Seven anion vacancies' levels were 0.5 eV from measured ones on average."}, "notes": ["Only the nearest neighbours are listed, so longer bonds may be left out.", "The remaining notes are on the crystal's structure and ground state.", "The gap in r²SCAN is typically 20 to 30% too narrow, by our tests."], "caution": "Some of these results are doubtful; see the notes after them.", "values": {"host_band_gap_eV": 3.99, "stable_charges": [2, 0, -2], "further_charges_may_be_stable": true, "transition_levels": [{"charges": "+2/0", "above_valence_band_eV": 1.84, "below_conduction_band_eV": 2.15}, {"charges": "0/-2", "above_valence_band_eV": 3.16, "below_conduction_band_eV": 0.82}]}, "structure": {"cell": {"a": 5.657, "b": 4.788, "c": 20.553, "beta": 94.27}, "sites": [["Sb", "4e", 0.1825, 0.0715, 0.0811], ["Sb", "4e", 0.2092, 0.0587, 0.7348], ["Sb", "4e", 0.3102, 0.5186, 0.9282], ["O", "4e", 0.1045, 0.1231, 0.6423], ["O", "4e", 0.0937, 0.6689, 0.7301], ["O", "4e", 0.1173, 0.6968, 0.4689], ["O", "4e", 0.3775, 0.1685, 0.5297], ["F", "4e", 0.3972, 0.6819, 0.3613]], "relaxed_in": "r²SCAN", "starting_structure": "a calculated one from the Materials Cloud three-dimensional crystals database, as copied in the data set Massive Atomic Diversity"}, "ground_state": {"method": "r²SCAN", "program": "our DFT code", "energy_above_hull_meV_per_atom": 0, "magnetic_order": "none"}, "notes_on_the_results": {"notes": ["Charges from +2 to −2 were calculated, in a supercell of 128 atoms whose images lie 11.1 Å apart. There, at one mean-value k-point, away from Γ, VASP relaxed 17 defect structures with PBEsol, and then, with r²SCAN, the best at each charge that the defect held. A relaxation stops, often at its first step in the second functional, once it is predicted to gain under 4 meV more in the first or 8 meV in the second, and that gain is counted. One that runs out of steps may have up to 50 meV left. The size correction (after Kumagai and Oba) uses a static permittivity taken as 9.3 to 13.9 by axis. In our DFT code's perturbation theory with r²SCAN a polar vibration is too near zero in frequency to fix the permittivity, and that vibration is taken as real and very soft. Of three sites it is on the one that is lowest at a charge of +2, by 0.01 and 0.92 eV in PBEsol. Its other charges were started only there, and on another site its levels may differ. Of the four sites that O has, only three were calculated.", "VASP then ran HSE06 on five of the defect's structures and on the perfect cell, with the atoms held. Those are the states that were stable in r²SCAN or might become so, and the hybrid hasn't tested any other charge. The valence-band top is the perfect cell's highest level, moved by r²SCAN's step from its k-point to the true top, and the gap of 4.0 eV is HSE06's by our DFT code. These values leave out spin–orbit coupling, which narrows the ground state's gap by 0.03 eV.", "As the Fermi level rises through the gap, the defect's charge goes from +2 to 0, then −2. (+2/0) lies 1.84 eV above the valence-band top and 2.15 eV below the conduction-band bottom. It takes more than one electron at once, but there the charge +1 lies 0.02 eV higher, so near that a negative U isn't shown. (0/−2) lies 3.16 eV above the valence-band top and 0.82 eV below the conduction-band bottom. It takes more than one electron at once (negative U), and there the charge −1 lies 0.24 eV higher.", "Counting from the valence-band top, the study from r²SCAN's energies, in the same gap, has (+2/0) at 1.79 eV; (0/−2) at 3.09 eV.", "At a charge of +2, one F atom nearby moves 2.4 Å, into the empty site, and then has 1 Sb at 2.01 Å. At a charge of 0, its 3 nearest Sb (at first 2.01 to 2.28 Å away) move by up to 0.2 Å outwards and 0.3 Å inwards. At a charge of −2, its 3 nearest Sb (at first 2.01 to 2.28 Å away) move by up to 0.2 Å outwards and 0.8 Å inwards.", "HSE06 often makes so wide a gap too narrow, by a few tenths of an eV or, in the widest, by over 2 eV, so levels may lie further from one edge or both than is given, and one just inside the true gap may be missed."]}, "run_times": {"this_property": ["Our DFT code, r²SCAN single point (32 atoms, 16 k-points): 14 s on 4 vCPUs (AMD EPYC).", "Our DFT code, HSE06 single point with band energies (32 atoms, 12 k-points, bands at 2 k-points): 3.1 min on 16 vCPUs (AMD EPYC).", "Our DFT code, r²SCAN single point with band energies (32 atoms, 36 k-points, bands at 4 k-points): 14 s on 16 vCPUs (AMD EPYC).", "Our DFT code, r²SCAN DFPT Γ-point phonons, permittivity and Born charges with their ground state (32 atoms, 16 k-points, further k-points of its own for the field's response): 1.8 min on 16 vCPUs (AMD EPYC).", "pydefect, finite-size charge corrections, 20 runs: 2 to 4 s each on 4 vCPUs, summing to 61 s.", "Its runs, timed or not, include those on the perfect crystal, and the semilocal search for the defect's structures."]}}